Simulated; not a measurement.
{"formula": "CuNiF6", "space_group": "R-3", "property": "surface energy and band edges", "of": {"face": "(0 0 0 1)", "termination": "half a plane of Ni, with 3 F at 1.08 Å beneath it as cut"}, "method": {"name": "r²SCAN+U (U = 2.4 eV on Ni) on a slab", "program": "dft"}, "notes": ["Those differ slightly, which adds to the error of any difference between the runs, and can by itself fail a check.", "The cut leaves half of one plane on each side, and a face that ends in a whole plane can have very different values.", "The cut breaks 14.5 Ni–F (1.89 Å) bonds per nm², for the two new faces together.", "In the slab, the orbitals that have a U started from the crystal's own filling. The free atoms were slightly shaken. The outer ions' other fillings weren't searched, and one may lie lower.", "The slab is bare and stoichiometric. A learned potential (PET-OMat) chose its cut and starting positions, from which r²SCAN+U relaxed it.", "The remaining notes are on the crystal's structure and ground state.", "r²SCAN+U can choose the wrong magnetic order, or give one to a crystal that really has none."], "caution": "Some of these results are doubtful; see the notes after them.", "structure": {"cell": {"a": 4.894, "c": 12.991}, "sites": [["Cu", "3a", 0, 0, 0], ["Ni", "3b", 0, 0, 0.5], ["F", "18f", -0.0011, 0.3724, 0.2499]], "relaxed_in": "r²SCAN+U (U = 2.4 eV on Ni)", "starting_structure": "a calculated one from the Materials Cloud three-dimensional crystals database, as copied in the data set Massive Atomic Diversity", "slab": {"atoms": 48, "thickness_A": 13.0, "surface_cell": {"a": 4.89, "b": 8.48, "gamma": 90.0}}}, "values": {"surface_energy_J_per_m2": null, "ionisation_energy_eV": null, "electron_affinity_eV": null}, "ground_state": {"method": "r²SCAN+U", "program": "dft", "energy_above_hull_meV_per_atom": 21, "magnetic_order": "ferrimagnetic", "kind_of_order_is_decided_in_this_method": false}, "notes_on_the_results": {"notes": ["The slab, or the cell that it's set against, may not have kept the crystal's state of spins and orbitals, since the slab has under a quarter of that cell's gap. So its figures are unreliable, and none is given as a value.", "The remaining notes are on the crystal's structure and ground state.", "The crystal has moments on Cu, which has no U, and in our tests on such compounds the gap in r²SCAN+U was typically a third of HSE06's."], "on_the_method": {"known_error": "None applies, since it gives no value."}}, "run_times": {"this_property": ["The learned potential PET-OMat, first guess at the structure, which DFT may not use (8 atoms): 12 s on 4 vCPUs (AMD EPYC).", "The learned potential PET-OMat, screening and relaxations of candidate slabs, 3 runs (at most 96 atoms): from 57 s (1 face) to 5.9 min (14 faces) on 16 vCPUs (AMD EPYC), summing to 8.3 min.", "r²SCAN+U single point, 17 runs (spin-polarised): from 11 s (16 atoms, 90 k-points) to 47 min (40 atoms, 132 k-points, cell with vacuum) on 16 vCPUs (AMD EPYC), summing to 1.7 h.", "r²SCAN+U single point, 5 runs (spin-polarised): from 13 s (8 atoms, 150 k-points) to 52 s (16 atoms, 90 k-points) on 4 vCPUs (AMD EPYC), summing to 2.3 min.", "r²SCAN+U relaxation in a fixed cell, 12 runs (spin-polarised): from 13 s (8 atoms, 150 k-points, 5 steps) to 5.5 min (48 atoms, 32 k-points, cell with vacuum, 6 steps) on 16 vCPUs (AMD EPYC), summing to 25 min.", "r²SCAN+U single point (40 atoms, 20 k-points, spin-polarised, cell with vacuum): 26 min on 16 vCPUs (AMD EPYC).", "r²SCAN+U single point with band energies (40 atoms, 36 k-points, bands at 38 k-points, spin-polarised, cell with vacuum): 2.7 min on 16 vCPUs (AMD EPYC).", "r²SCAN+U single point with band energies (8 atoms, 98 k-points, bands at 1 k-point, spin-polarised): 8 s on 4 vCPUs (AMD EPYC).", "HSE06 single point with band energies, 3 runs (8 atoms, 98 k-points, spin-polarised): from 2.2 min (bands at 2 k-points) to 9.1 min (bands at 1 k-point) on 16 vCPUs (AMD EPYC), summing to 19 min.", "PBEsol+U single point, 6 runs (8 atoms, 3×3×3 k-mesh, spin-polarised): 4 to 32 s each on 4 vCPUs (AMD EPYC), summing to 87 s.", "PBEsol+U search for the lowest filling of the orbitals (8 atoms, 3×3×3 k-mesh, spin-polarised, light settings): 56 s on 4 vCPUs (AMD EPYC).", "HSE06 single point (24 atoms, 16 k-points, spin-polarised, cell with vacuum): 3.9 h on 16 vCPUs (AMD EPYC).", "Together these used 112 vCPU-hours.", "These runs were for 6 cuts of its faces together."]}}